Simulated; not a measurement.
{"step": "CH2CHCHCH2* → CH2CHCHCH* + H*", "face": "C54-TiSi₂(111)", "about": "Part of a network of reactions for the thermal atomic layer deposition of TiSi2 on itself. The slab was cut from the crystal at rev-vdW-DF2's lattice (a = 4.805, b = 8.267, c = 8.541 Å), and is 6.9 Å thick, with its lowest 42% of atoms held and Si outermost. In rev-vdW-DF2 it had the lowest surface energy of 26 endings of 9 low-index faces that aren't polar, each in its smallest cell, at chemical potentials midway between those of the film's equilibria with its two neighbouring solids. In rev-vdW-DF2's tests of this slab with Cl, CO and an adatom, a finer k-mesh than the energies' moved an energy of adsorption by up to 0.01 eV (1.1%), a wider cell (where the site was the same) by 0.006 eV (0.5%), and more held layers by 0.04 eV (3.5%), where the percentages are of those energies' mean size. The film is taken to be this form of the crystal, though it may grow in another, or be amorphous.", "method": "Plane-wave PAW DFT in our DFT code. rev-vdW-DF2 made the structures and vibrations, from starts that learned potentials proposed, and r²SCAN+rVV10, optB88-vdW and RPBE are single points on those structures. optB88-vdW is close kin to rev-vdW-DF2, so their agreement shows little, and RPBE has no dispersion, so it binds large fragments too weakly. A star marks what is adsorbed. Each fragment is alone in its cell on a clean face, where a film that grows is crowded and rough. Energies are electronic, with no zero-point energy unless they say so. The slab is Ti24Si48, with its lowest 30 atoms held, in a cell of 1.36 nm² by 22.5 Å, with a dipole correction. Its k-mesh is 2×2 shifted for structures and 3×3 for energies, which are extrapolated from a Gaussian smearing of 0.2 eV. Each energy had a search for lower electronic states. rev-vdW-DF2's also tested for a magnet, and the other methods have spin only where it found one. Wavenumbers are with the slab held still, so by the reduced mass the stretch of a bond to one of its atoms is too low, by up to about half where that atom is much the lighter. Reactants and products are each at their lowest found, and apart, from runs that aren't among those timed here. Free molecules and solids were relaxed in rev-vdW-DF2 too, in cells and meshes of their own, and each method has one cutoff for them and the slab. Atoms count as bonded within 1.22 times the sum of their covalent radii plus 0.1 Å, and hollows of different stacking aren't told apart.", "search": "The learned potential PET-MAD began 18 scans and 40 guesses with the bonds half made, and refined the lowest, which it also tried at 24 other places. Another learned potential climbed from 32 copies of the lowest tops. DFT tried 4 of the lowest paths, and a lower one may exist. Moves between sites and conformers are taken to be faster than the step. One calculator jumped between all these structures, which is the likely cause of any warning on its trajectory's energy.", "known_errors": ["Against 15 barriers of small molecules on Ru, Rh, Ir and NiAl, derived from measurements (three are those of functionals that match molecular beams, one of them RPBE), the mean absolute error was 0.41 eV (46% of the mean size) in rev-vdW-DF2, 0.50 (55%) in r²SCAN+rVV10, 0.35 (39%) in optB88-vdW and 0.16 (18%) in RPBE. On average rev-vdW-DF2 put the 7 from the gas 0.56 eV (77%) too low, the 5 splittings on the surface 0.29 eV (31%) too low and the 3 recombinations 0.28 eV (22%) too high. In rev-vdW-DF2, 29 differences between them of over 0.2 eV (0.87 on average) were 58% off, and 86% had the right sign. So rev-vdW-DF2 missed our pass mark (0.2 eV and 25%, with differences under 50% off and 85% right in sign). RPBE met it. Trends between faces are barely tested. No measured case had a halogen, a precursor or a large ligand, or was on Mo or a silicide.", "A random 162 steps were searched again on PET-MAD alone, about three times as hard and from another seed. In rev-vdW-DF2 its top was over 0.1 eV lower (about 14% of a typical barrier) in 24, and that much higher in 11. Only 10 of the lower ones were converged saddles that lead to the products, and those were at most 0.5 eV lower.", "As a test of the program alone, VASP made r²SCAN+rVV10 single points on the same structures for 1099 steps of smaller fragments without spin. Its barriers differed from our DFT code's by a mean 0.004 eV (0.6% of their mean size), and by at most 0.03."], "outcome": "The top is a saddle that was converged on DFT's forces, with a negative curvature along its mode. DFT relaxations from its two sides gave the structures before and after it. Those could stop at 0.05 eV/Å, so either may be a shelf and no true minimum.", "top_above_the_reactants_eV": {"rev-vdW-DF2": 0.96, "r²SCAN+rVV10": 1.07, "optB88-vdW": 1.0, "RPBE": 1.12, "range": "0.16 eV, 15% of their mean size (0.11 eV without RPBE)"}, "top_above_the_free_molecule_eV": {"rev-vdW-DF2": -0.26, "r²SCAN+rVV10": -0.28, "optB88-vdW": -0.2, "RPBE": 0.72, "range": "1.00 eV, 274% of their mean size (0.08 eV without RPBE)", "signs": "differ, but only by RPBE's"}, "reaction_energy_eV": {"rev-vdW-DF2": -0.01, "r²SCAN+rVV10": 0.05, "optB88-vdW": 0.07, "RPBE": 0.5, "range": "0.51 eV, 324% of their mean size (0.08 eV without RPBE)", "signs": "too near zero to tell"}, "rates": {"about": "By transition-state theory, at kT/h over the highest in free energy of the top and the two sides, with no tunnelling, diffusion or count of equivalent paths. Where two fragments meet, a constant is per site, and is to be multiplied by both coverages. The adsorbate's atoms vibrate harmonically on a rigid slab, with imaginary modes and those under 50 cm⁻¹ raised to that, which understates the entropy of what is loosely bound.", "°C": [200, 300, 400], "forward": {"rev-vdW-DF2_zero_point_change_to_the_top_eV": -0.13, "rev-vdW-DF2_prefactor_over_the_top_at_300_°C_per_s": "2.9e+12", "log10_rate_constant_per_s": {"rev-vdW-DF2": [3.6, 5.2, 6.3], "r²SCAN+rVV10": [2.4, 4.2, 5.5], "optB88-vdW": [3.1, 4.8, 6.0], "RPBE": [1.9, 3.8, 5.1], "range": [1.7, 1.4, 1.2], "range_without_RPBE": [1.2, 1.0, 0.8]}}, "backward": {"rev-vdW-DF2_zero_point_change_to_the_top_eV": -0.02, "rev-vdW-DF2_prefactor_over_the_top_at_300_°C_per_s": "2.4e+13", "log10_rate_constant_per_s": {"rev-vdW-DF2": [3.2, 5.1, 6.4], "r²SCAN+rVV10": [2.7, 4.6, 6.0], "optB88-vdW": [3.7, 5.4, 6.7], "RPBE": [6.9, 8.1, 9.0], "range": [4.2, 3.5, 3.0], "range_without_RPBE": [1.0, 0.8, 0.7]}}, "from_the_gas": {"about": "Of an ideal gas that is trapped at every collision, and then either leaves or takes this step, on 15 sites a nm².", "collisions_per_site_and_s_at_10_Pa": [11000.0, 10000.0, 9200.0], "log10_chance_per_collision": {"rev-vdW-DF2": [-2.0, -2.5, -2.9], "r²SCAN+rVV10": [-1.8, -2.4, -2.8], "optB88-vdW": [-2.6, -3.0, -3.3], "RPBE": [-12.3, -11.1, -10.2], "range": [10.5, 8.7, 7.4], "range_without_RPBE": [0.8, 0.6, 0.5]}}}, "in_rev-vdW-DF2": {"apart": {"CH2CHCHCH2*": "C to 1 Si (×2)", "CH2CHCHCH*": "C to 1 Si and 1 Ti (×2); C to 1 Ti; C to 1 Si", "H*": "H to 1 Si and 1 Ti"}, "along_the_path": {"before": {"eV_against_the_top_on_the_structures_mesh": -0.38, "parting_C8–H9_Å": 1.14, "bonded": "C to 1 Si; C to 1 Si and 1 Ti; H to 1 Ti"}, "top": {"eV_against_the_top_on_the_structures_mesh": 0.0, "parting_C8–H9_Å": 1.6, "bonded": "C to 1 Si; C to 1 Si and 1 Ti; H to 1 Si and 1 Ti"}, "after": {"eV_against_the_top_on_the_structures_mesh": -0.33, "parting_C8–H9_Å": 2.59, "bonded": "C to 1 Si; C to 1 Si and 1 Ti; H to 1 Si and 1 Ti"}}, "at_the_top": {"bonds_to_the_slab_Å": {"C1–Si(s)": [1.98], "C8–Si(s)": [1.9], "C8–Ti(s)": [2.43], "H9–Si(s)": [1.78], "H9–Ti(s)": [1.8]}, "own_bonds_Å": {"C1–C4": 1.48, "C4–C6": 1.36, "C6–C8": 1.48}, "bader_charge_e": -1.66, "bader_charges_e": {"C1": -0.56, "C4": -0.03, "C6": -0.06, "C8": -0.84}, "work_function_eV": {"clean": 4.68, "with_it": 4.42}, "d_band_centre_of_the_bonded_atoms_when_clean_eV": 1.13, "largest_move_of_a_slab_atom_Å": 0.5, "wavenumbers_cm-1": "841i 90 167 191 219 326 412 446 562 656 729 741 803 912 928 1024 1047 1054 1109 1138 1217 1362 1403 1530 1638 2918 2943 3017 3026 3052", "structure_Å": "C1 0.00 0.00 2.17; H2 -0.66 0.76 2.64; H3 -0.28 -0.99 2.56; C4 1.44 0.30 2.35; H5 2.08 -0.51 2.71; C6 2.06 1.45 1.96; H7 3.14 1.52 2.08; C8 1.37 2.60 1.33; H9 0.20 1.75 0.66; H10 0.57 3.05 1.95; Si(s) -0.49 0.15 0.27; Ti(s) 0.85 2.08 -0.99; Si(s) 2.18 3.95 0.27"}}, "notes": ["No barrier was sought between the gas and its adsorbed state."], "doubts": ["Some of these results are doubtful; see the notes after them."], "notes_on_the_results": {"doubts": ["CH2CHCHCH* moves an atom of the slab by 0.82 Å, so it doesn't simply lie on the face as that was cut."]}, "run_times": ["a search for a fragment's poses with the learned potential PET-MAD (82 atoms): 723 s on 16 vCPUs (AMD EPYC).", "a search for a step's saddles with the learned potential PET-MAD (82 atoms): 1,273 s on 16 vCPUs (AMD EPYC).", "rev-vdW-DF2 search for a saddle and its ends in our DFT code, with the learned potential PET-MAD choosing the steps, 2 runs (82 atoms): 255 to 684 s each on 16 vCPUs (AMD EPYC).", "rev-vdW-DF2 relaxation of a slab in our DFT code (72 atoms): 25 s on 16 vCPUs (AMD EPYC).", "rev-vdW-DF2 single point on a slab in our DFT code, with a search for lower electronic states, 3 runs (72 to 82 atoms): 15 to 239 s each on 16 vCPUs (AMD EPYC).", "r²SCAN+rVV10 single point on a slab in our DFT code, with a search for lower electronic states, 2 runs (72 to 82 atoms): 68 to 81 s each on 16 vCPUs (AMD EPYC).", "optB88-vdW single point on a slab in our DFT code, with a search for lower electronic states, 2 runs (72 to 82 atoms): 23 to 39 s each on 16 vCPUs (AMD EPYC).", "RPBE single point on a slab in our DFT code, with a search for lower electronic states, 2 runs (72 to 82 atoms): 31 to 45 s each on 16 vCPUs (AMD EPYC).", "searches for saddles and their ends with a learned potential, and not DFT (82 atoms): 19 s on one shared H100.", "rev-vdW-DF2 force constants of an adsorbate by finite differences in our DFT code, 2 runs (82 atoms): 311 to 342 s each on 16 vCPUs (AMD EPYC)."]}